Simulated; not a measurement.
{"formula": "YAsTe", "space_group": "Pnma", "property": "surface energy and band edges", "of": {"face": "(0 0 1)", "termination": "Y, with Te at 0.10 Å beneath it as cut"}, "method": {"name": "r²SCAN+rVV10 on a slab, with HSE06 for the band edges that are marked so", "program": "dft", "known_error": "In our tests on ten faces, ionisation energies were on average 0.4 eV off in HSE06 and 0.8 in r²SCAN, and up to 1.1 and 1.7 too low (MgO), and seven faces' affinities 0.3 and 0.4 eV off on average, and up to 0.9 and 1.2; the surface energy is untested."}, "notes": ["The band edges are the crystal's own, and leave out the face's states in the gap.", "The cut breaks 13.1 Y–Te (3.11 Å) and 6.6 Y–As (3.16 Å) bonds per nm², for the two new faces together.", "The slab is bare and stoichiometric. A learned potential (PET-OMat) chose its cut and starting positions, from which r²SCAN+rVV10 relaxed it, with its middle held. A reconstruction may have been missed.", "The values leave out spin–orbit coupling."], "caution": "The crystal's structure or ground state is in some doubt; see the notes after the results.", "structure": {"cell": {"a": 7.527, "b": 4.043, "c": 9.901}, "sites": [["Y", "4c", 0.2308, 0.25, 0.1587], ["As", "4c", 0.096, 0.25, 0.4607], ["Te", "4c", 0.085, 0.25, 0.8516]], "relaxed_in": "r²SCAN+rVV10", "starting_structure": "a calculated one, made by putting other elements into a structure from the Materials Project or the Crystallography Open Database and relaxing it with the learned potential PET-OMat", "slab": {"atoms": 36, "thickness_A": 29.7, "surface_cell": {"a": 4.04, "b": 7.53, "gamma": 90.0}}}, "values": {"surface_energy_J_per_m2": 1.04, "ionisation_energy_eV": 4.41, "electron_affinity_eV": 4.05, "ionisation_energy_hse06_eV": 4.47, "electron_affinity_hse06_eV": 3.89, "gap_at_face_eV": 0.19, "empty_surface_states_below_conduction_bottom_eV": 0.17, "tensile_surface_stress_averaged_over_directions_N_per_m": 0.2, "outer_atoms_move_out_from_slab_middle_A": {"Y": -0.39}}, "ground_state": {"method": "r²SCAN+rVV10", "program": "dft", "energy_above_hull_meV_per_atom": 0, "magnetic_order": "none"}, "notes_on_the_results": {"notes": ["The remaining notes are on the crystal's structure and ground state.", "In r²SCAN+rVV10, a gap as narrow as this crystal's is often half the real one, or less."]}, "run_times": {"this_property": ["The learned potential PET-OMat, first guess at the structure, which DFT may not use (12 atoms): 10 s on 4 vCPUs (Intel Xeon).", "The learned potential PET-OMat, screening and relaxations of candidate slabs, 3 runs (at most 128 atoms): from 49 s (1 face) to 3.4 min (14 faces) on 16 vCPUs, summing to 6.5 min.", "r²SCAN+rVV10 relaxation in a fixed cell, 6 runs (cell with vacuum): from 29 s (24 atoms, 12 k-points, 5 steps) to 11 min (120 atoms, 10 k-points, 6 steps) on 16 vCPUs (Intel Xeon), summing to 23 min.", "r²SCAN+rVV10 relaxation in a fixed cell (36 atoms, 12 k-points, cell with vacuum, 5 steps): 5 s on one H100 GPU.", "r²SCAN+rVV10 single point, 11 runs: from 14 s (24 atoms, 21 k-points, cell with vacuum) to 9.3 min (120 atoms, 21 k-points, cell with vacuum) on 16 vCPUs, summing to 34 min.", "r²SCAN+rVV10 single point, 8 runs: from 10 s (12 atoms, 112 k-points) to 86 s (12 atoms, 672 k-points) on 4 vCPUs, summing to 6.3 min.", "r²SCAN+rVV10 single point with band energies, 2 runs (36 atoms, cell with vacuum): 53 s (21 k-points, bands at 21 k-points) and 1.9 min (28 k-points, bands at 26 k-points) on 16 vCPUs (Intel Xeon).", "r²SCAN+rVV10 single point with band energies (12 atoms, 72 k-points, bands at 1 k-point): 12 s on 4 vCPUs (Intel Xeon 6975P-C).", "HSE06 single point with band energies (12 atoms, 72 k-points, bands at 4 k-points): 62 s on 16 vCPUs (Intel Xeon).", "HSE06 single point, 2 runs (24 atoms, cell with vacuum): 81 s (8 k-points) and 1.7 min (12 k-points) on 16 vCPUs (Intel Xeon).", "HSE06 single point (72 atoms, 6 k-points, cell with vacuum): 11 min on 32 vCPUs (Intel Xeon).", "Together these used 25 vCPU-hours and 5 s of an H100.", "These runs were for 4 cuts of its faces together."]}}